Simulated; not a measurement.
{"formula": "ScPSe3S", "space_group": "P-1", "property": "point defect", "of": {"defect": "S vacancy"}, "method": {"name": "DD-RSH-CAM supercell at one k-point, with the atoms held where r²SCAN+rVV10 left them after a search in PBEsol, and corrected for its size", "program": "VASP 6.6.1, with our DFT code for the band gap and the permittivities, and pydefect 0.10.1 for the correction", "known_error": "Seven anion vacancies' levels were 0.2 eV from measured ones on average."}, "notes": ["Charges from +2 to 0 were calculated, in a supercell of 48 atoms whose images lie 10.5 Å apart. There, at one mean-value k-point, away from Γ, VASP relaxed five defect structures with PBEsol, and then, with r²SCAN+rVV10, the best at each charge that the defect held. A relaxation stops, often at its first step in the second functional, once it is predicted to gain under 4 meV more in the first or 8 meV in the second, and that gain is counted. One that runs out of steps may have up to 50 meV left. The size correction (after Kumagai and Oba) uses a static permittivity of 5.7 to 13.4 by axis.", "The remaining notes are on the crystal's structure and ground state.", "The gap in r²SCAN+rVV10 is typically 20 to 30% too narrow, by our tests."], "caution": "Some of these results are doubtful; see the notes after them.", "structure": {"cell": {"a": 6.499, "b": 6.728, "c": 6.955, "alpha": 84.63, "beta": 89.45, "gamma": 78.54}, "sites": [["Sc", "2i", 0.2114, 0.1869, 0.0653], ["P", "2i", 0.3133, 0.7764, 0.8094], ["Se", "2i", 0.0642, 0.0531, 0.7401], ["Se", "2i", 0.119, 0.5439, 0.787], ["Se", "2i", 0.4127, 0.2636, 0.374], ["S", "2i", 0.4138, 0.7886, 0.0874]], "relaxed_in": "r²SCAN+rVV10", "starting_structure": "a calculated one from the Open Quantum Materials Database"}, "values": {"host_band_gap_eV": 2.35, "stable_charges": [2, 0], "further_charges_may_be_stable": true, "transition_levels": [{"charges": "+2/0", "above_valence_band_eV": 0.51, "below_conduction_band_eV": 1.83}]}, "ground_state": {"method": "r²SCAN+rVV10", "program": "our DFT code", "energy_above_hull_meV_per_atom": 5, "magnetic_order": "none"}, "notes_on_the_results": {"notes": ["VASP then ran DD-RSH-CAM on three of the defect's structures and on the perfect cell, with the atoms held. Those are the states that were stable in r²SCAN or might become so, and the hybrid hasn't tested any other charge. The valence-band top is the perfect cell's highest level, moved by r²SCAN's step from its k-point to the true top, and the gap of 2.3 eV is DD-RSH-CAM's by our DFT code. DD-RSH-CAM's share of exact exchange falls from 100% at short range to 15% at long range, which is the inverse of the crystal's electronic permittivity, and is half way between at 0.4 Å.", "As the Fermi level rises through the gap, the defect's charge goes from +2 to 0. (+2/0) lies 0.51 eV above the valence-band top and 1.83 eV below the conduction-band bottom. It takes more than one electron at once, but there the charge +1 lies 0.07 eV higher, so near that a negative U isn't shown. No negative state was found to be stable in the gap.", "Counting from the valence-band top, the study from r²SCAN+rVV10's energies, in HSE06's gap of 2.0 eV, has (+2/0) at 0.30 eV. That puts (+2/0) 1.71 eV below HSE06's conduction-band bottom.", "At a charge of +2, its nearest P (at first 2.06 Å away) moves about 0.55 Å outwards. At a charge of 0, its nearest P (at first 2.06 Å away) moves about 0.35 Å inwards.", "No run was made at a negative charge, since the search stops where PBEsol shows no level of the defect's own for more electrons, so such a state isn't ruled out.", "In the study in r²SCAN, the last hole at a charge of +2 is bound hardly more deeply, if at all, than one that traps itself in the perfect crystal, which gains 0.16 eV with its self-interaction avoided. So it may belong or pass to the host, and that charge may not be stable."]}, "run_times": {"this_property": ["Our DFT code, r²SCAN DFPT permittivity and Born charges with their ground state (12 atoms, 60 k-points, further k-points of its own for the field's response): 49 s on 16 vCPUs (AMD EPYC).", "Our DFT code, RPA@r²SCAN dielectric matrix at one q-point with its ground state (12 atoms, 2 k-points, 1,238 empty bands, 150 eV screening cutoff): 60 s on 16 vCPUs (Intel Xeon).", "Our DFT code, DD-RSH-CAM single point (12 atoms, 60 k-points): 2.7 min on 32 vCPUs (Intel Xeon).", "Our DFT code, DD-RSH-CAM's screened stand-in single point with band energies (12 atoms, 60 k-points, bands at 2 k-points): 2.9 min on 32 vCPUs (Intel Xeon).", "Our DFT code, r²SCAN single point (12 atoms, 36 k-points): 13 s on 4 vCPUs (AMD EPYC).", "Our DFT code, r²SCAN single point (12 atoms, 144 k-points): 13 s on 16 vCPUs (AMD EPYC).", "Our DFT code, r²SCAN single point with band energies (12 atoms, 36 k-points, bands at 101 k-points): 11 s on 16 vCPUs (AMD EPYC).", "Our DFT code, r²SCAN single point with band energies (12 atoms, 36 k-points, bands at 22 k-points): 18 s on 4 vCPUs (AMD EPYC).", "Our DFT code, HSE06 single point with band energies (12 atoms, 60 k-points, bands at 2 k-points): 2.8 min on 32 vCPUs (Intel Xeon).", "Our DFT code, r²SCAN single point with band energies (12 atoms, 72 k-points, bands at 4 k-points): 15 s on 4 vCPUs (AMD EPYC).", "Our DFT code, r²SCAN DFPT Γ-point phonons, permittivity and Born charges with their ground state (12 atoms, 60 k-points, further k-points of its own for the field's response): 69 s on 16 vCPUs (AMD EPYC).", "pydefect, finite-size charge corrections, 8 runs: 2 to 3 s each on 4 vCPUs (AMD EPYC), summing to 17 s.", "Its runs, timed or not, include those on the perfect crystal, and the semilocal search for the defect's structures."]}}